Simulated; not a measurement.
{"formula": "BaYSi2", "space_group": "Cmcm", "property": "relaxed structure and formation energy", "method": {"name": "r²SCAN", "program": "dft", "known_error": "On alloys and other crystals with few anions or none in our tests, it missed measured formation enthalpies by 0.05 eV per atom and volumes by 1.5% on average. Its competing phases and elements may have used any of our builds. Put on one zero, their energies agreed within 0.13 meV per atom in nine of ten, but about one magnetic run in fifty ended in another state."}, "notes": ["A learned potential took the relaxation's first steps, and DFT finished it. No distortion of lower symmetry was looked for, except any that an order of spins or orbitals brings, so the crystal may be unstable against one.", "The hull is built from a list of measured and predicted phases of these elements, in the same method. Most of those were relaxed by a learned potential and then loosely by DFT, which in a few left the potential's cell as it was.", "In our tests the cohesive energies of 22 transition metals missed by 0.4 eV per atom on average, and a compound carries its elements' errors in proportion.", "The states at the Fermi level are averaged over about 0.1 eV.", "Our list of phases has no other structure of this formula, so none was compared."], "caution": "Some of these results are doubtful; see the notes after them.", "values": {"formation_energy_eV_per_atom": -0.674, "energy_above_hull_meV_per_atom": 42, "cohesive_energy_eV_per_atom": 4.55, "band_gap_eV": 0.0, "states_at_fermi_level_per_eV_per_atom": 0.14, "unenhanced_sommerfeld_coefficient_mJ_per_K2_per_mol_of_atoms": 0.33, "density_g_per_cm3": 4.32, "volume_Å3_per_atom": 27.11, "magnetic_order": "antiferromagnetic", "kind_of_order_is_decided_in_this_method": true, "net_moment_μB_per_formula_unit": 0.0, "dimensions_of_bonding": 3, "is_polar": false, "nearest_neighbours_Å": {"Si–Si": 2.41, "Y–Si": 3.04, "Ba–Si": 3.37}, "neighbours": {"Ba": "6 Si (4 at 3.37 and 2 at 3.67 Å), 5 Y (1 at 4.01, 2 at 4.18 and 2 at 4.23 Å) and 4 Ba at 4.01 Å", "Y": "8 Si (4 at 3.04 and 4 at 3.09 Å), 2 Y at 3.49 Å and 5 Ba (1 at 4.01, 2 at 4.18 and 2 at 4.23 Å)", "Si": "2 Si at 2.41 and 2.42 Å (110° apart), 4 Y (2 at 3.04 and 2 at 3.09 Å) and 3 Ba (2 at 3.37 and 1 at 3.67 Å)"}, "lowest_mixture_of_other_formulas": [{"formula": "BaSi", "space_group": "Cmcm", "share_of_atoms": 0.5, "formation_energy_eV_per_atom": -0.531, "structure_is_from": "the Materials Project"}, {"formula": "YSi", "space_group": "Cmcm", "share_of_atoms": 0.5, "formation_energy_eV_per_atom": -0.9, "structure_is_from": "the Materials Project"}], "energy_above_that_mixture_meV_per_atom": 42}, "structure": {"cell": {"a": 4.429, "b": 15.108, "c": 6.483}, "sites": [["Ba", "4c", 0, 0.2228, 0.25], ["Y", "4c", 0, 0.9574, 0.25], ["Si", "8f", 0, 0.4249, 0.5632]], "relaxed_in": "r²SCAN", "before_relaxation": {"source": "a guess, made by putting other elements into another crystal's structure, and relaxing or resizing it with learned potentials", "space_group": "Cmcm", "cell": {"a": 4.436, "b": 14.951, "c": 6.446}, "sites": [["Ba", "4c", 0, 0.2236, 0.25], ["Y", "4c", 0, 0.9593, 0.25], ["Si", "8f", 0, 0.4236, 0.561]]}}, "notes_on_the_results": {"notes": ["The formation energy is relative to bcc Ba, hcp Y (ferromagnetic in r²SCAN, unlike the real metal; the moments lower that metal by about 40 meV per Y atom) and diamond Si.", "The relaxed crystal is itself among the listed phases, one built by analogy with a form of BaLaSi₂.", "Only some starts reach its moments, and DFT often gives such a metal moments that the real one lacks, so this one's may not be real.", "It has no gap, as the valence and conduction bands overlap, by at least 0.33 eV."]}, "run_times": {"relaxation_and_ground_state": ["The learned potential PET-MAD, first guess at the structure, which DFT may not use (8 atoms): 11 s on 4 vCPUs (AMD EPYC).", "r²SCAN single point, 7 runs (8 atoms): from 7 s (160 k-points, light settings) to 20 s (480 k-points) on 4 vCPUs (AMD EPYC), summing to 96 s.", "r²SCAN single point, 7 runs (spin-polarised): from 8 s (16 atoms, 80 k-points, light settings) to 30 s (16 atoms, 240 k-points) on 16 vCPUs (AMD EPYC), summing to 96 s.", "r²SCAN relaxation, 2 runs (8 atoms, 200 k-points, 5 steps): 8 s and 14 s (spin-polarised) on 16 vCPUs (AMD EPYC).", "r²SCAN single point with band energies, 3 runs (16 atoms, 240 k-points, spin-polarised): from 42 s (bands at 44 k-points) to 79 s (bands at 301 k-points) on 16 vCPUs (AMD EPYC), summing to 2.7 min.", "Together these used 82 vCPU-minutes."]}}